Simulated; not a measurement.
{"fragment": "HN(CH3)2", "formula": "C2H7N", "face": "Cu(111)", "about": "Part of a network of reactions for the thermal atomic layer deposition of Cu on itself. The slab was cut from the crystal at rev-vdW-DF2's lattice (a = 3.608 Å), and is 6.2 Å thick, with its lowest 50% of atoms held. In rev-vdW-DF2's tests of this slab with Cl, CO and an adatom, a finer k-mesh than the energies' moved an energy of adsorption by up to 0.02 eV (1.4%), a wider cell (where the site was the same) by 0.03 eV (2.2%), and more held layers by 0.04 eV (3.0%), where the percentages are of those energies' mean size.", "method": "Plane-wave PAW DFT. rev-vdW-DF2 made the structures and vibrations, from starts that learned potentials proposed, and r²SCAN+rVV10, optB88-vdW and RPBE are single points on those structures. optB88-vdW is close kin to rev-vdW-DF2, so their agreement shows little, and RPBE has no dispersion, so it binds large fragments too weakly. A star marks what is adsorbed. Each fragment is alone in its cell on a clean face, where a film that grows is crowded and rough. Energies are electronic, with no zero-point energy unless they say so. The slab is Cu64, with its lowest 32 atoms held, in a cell of 0.90 nm² by 22.5 Å, with a dipole correction. Its k-mesh is 2×2 shifted for structures and 4×4 shifted for energies, which are extrapolated from a Gaussian smearing of 0.2 eV. Each energy had a search for lower electronic states. rev-vdW-DF2's also tested for a magnet, and the other methods have spin only where it found one. Free molecules and solids were relaxed in rev-vdW-DF2 too, in cells and meshes of their own, and each method has one cutoff for them and the slab. Atoms count as bonded within 1.22 times the sum of their covalent radii plus 0.1 Å, and hollows of different stacking aren't told apart. Wavenumbers are with the slab held still, so by the reduced mass the stretch of a bond to one of its atoms is too low, by up to about half where that atom is much the lighter.", "search": "The learned potential PET-MAD relaxed 112 starts, which were made by docking it at random sites. It then tried 64 changes to the lowest. Another learned potential relaxed 144 more starts. DFT relaxed 2 of the proposed structures.", "known_errors": ["Against 9 binding energies of H, O and small molecules on Ru, Rh and Ir, derived from measurements, the mean absolute error was 0.33 eV (29% of the mean size) in rev-vdW-DF2, 0.49 (43%) in r²SCAN+rVV10, 0.33 (29%) in optB88-vdW and 0.29 (25%) in RPBE. In rev-vdW-DF2, all of them were too strong. RPBE's error is mostly that of NH₃ and two alkanes, which it binds too weakly or not at all. In rev-vdW-DF2, 7 differences between them of over 0.2 eV (0.61 on average) were 25% off, and 100% had the right sign. So rev-vdW-DF2 missed our pass mark (0.2 eV and 25%, with differences under 50% off and 85% right in sign). Trends between faces are barely tested. No measured case had a halogen, a precursor or a large ligand, or was on Mo or a compound.", "A random 75 early fragments were searched again, about three times as hard and from another seed. In rev-vdW-DF2 that found a state over 0.1 eV lower (3% of a mean formation energy) in 6 of them, by at most 0.8 eV. The larger ones among them had had about 50 to 65 starts on PET-MAD, where later ones have 112."], "adsorption_energy_eV": {"reaction": "HN(CH3)2(g) → HN(CH3)2*", "rev-vdW-DF2": -0.87, "r²SCAN+rVV10": -1.07, "optB88-vdW": -0.93, "RPBE": -0.06, "range": "1.01 eV, 138% of their mean size (0.20 eV without RPBE)", "signs": "agree"}, "formation_energy_eV": {"reaction": "2 CH4(g) + NH3(g) → HN(CH3)2* + 2 H2(g)", "rev-vdW-DF2": 1.02, "r²SCAN+rVV10": 1.04, "optB88-vdW": 0.95, "RPBE": 2.13, "range": "1.18 eV, 92% of their mean size (0.09 eV without RPBE)", "signs": "agree"}, "desorption": {"about": "Whole, by detailed balance with an ideal gas, assuming that every collision sticks with no barrier, on 15 sites a nm². It may react sooner. The adsorbate's atoms vibrate harmonically on a rigid slab, with imaginary modes and those under 50 cm⁻¹ raised to that, which understates the entropy of what is loosely bound.", "°C": [200, 300, 400], "rev-vdW-DF2_zero_point_change_on_adsorbing_eV": 0.06, "free_energy_of_adsorption_at_10_Pa_eV": {"rev-vdW-DF2": [0.4, 0.65, 0.89], "r²SCAN+rVV10": [0.2, 0.44, 0.69], "optB88-vdW": [0.34, 0.58, 0.83]}, "log10_rate_constant_per_s": {"rev-vdW-DF2": [8.3, 9.7, 10.7], "r²SCAN+rVV10": [6.2, 7.9, 9.2], "optB88-vdW": [7.7, 9.2, 10.2], "range": [2.1, 1.8, 1.5]}, "unbound_at_this_structure_or_too_weakly_bound_for_a_rate_in": ["RPBE"]}, "in_rev-vdW-DF2": {"bonded": "N to 1 Cu", "bonds_to_the_slab_Å": {"N5–Cu(s)": [2.15]}, "own_bonds_Å": {"C1–N5": 1.48, "N5–C7": 1.48}, "bader_charge_e": 0.08, "bader_charges_e": {"C1": 0.3, "N5": -0.96, "C7": 0.3}, "work_function_eV": {"clean": 5.02, "with_it": 3.93}, "d_band_centre_of_the_bonded_atoms_when_clean_eV": -2.44, "largest_move_of_a_slab_atom_Å": 0.2, "wavenumbers_cm-1": "47 66 71 157 188 244 253 336 417 865 953 993 1041 1106 1169 1222 1383 1398 1408 1420 1438 1444 1448 2900 2902 2978 2980 3006 3010 3329", "structure_Å": "C1 0.00 0.00 2.99; H2 0.15 0.09 4.08; H3 -0.88 -0.64 2.80; H4 -0.20 0.99 2.57; N5 1.18 -0.60 2.34; H6 1.97 0.06 2.44; C7 1.56 -1.86 3.00; H8 0.78 -2.61 2.82; H9 2.50 -2.24 2.57; H10 1.69 -1.72 4.09; Cu(s) 1.08 -0.69 0.20"}, "run_times": ["a search for a fragment's poses with the learned potential PET-MAD (74 atoms): 543 s on 16 vCPUs (AMD EPYC).", "relaxations with a learned potential, and not DFT (74 atoms): 17 s on one shared H100.", "rev-vdW-DF2 relaxation of a slab, 3 runs (64 to 74 atoms): 33 to 660 s each on 16 vCPUs (AMD EPYC, Intel Xeon).", "rev-vdW-DF2 single point on a slab, with a search for lower electronic states, 3 runs (64 to 74 atoms): 61 to 433 s each on 16 vCPUs (AMD EPYC, Intel Xeon).", "r²SCAN+rVV10 single point on a slab, with a search for lower electronic states, 2 runs (64 to 74 atoms): 142 to 156 s each on 16 vCPUs (AMD EPYC).", "optB88-vdW single point on a slab, with a search for lower electronic states, 2 runs (64 to 74 atoms): 51 to 70 s each on 16 vCPUs (AMD EPYC).", "RPBE single point on a slab, with a search for lower electronic states, 2 runs (64 to 74 atoms): 42 to 51 s each on 16 vCPUs (AMD EPYC).", "rev-vdW-DF2 force constants of an adsorbate by finite differences in the DFT code, 2 runs (74 atoms): 525 to 560 s each on 16 vCPUs (Intel Xeon)."]}